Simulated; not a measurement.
{"formula": "Sr2CaO3", "space_group": "P-3m1", "property": "point defect", "of": {"defect": "Sr on Ca's site"}, "method": {"name": "HSE06 supercell at one k-point, with the atoms held where r²SCAN left them after a search in PBEsol, and corrected for its size", "program": "VASP 6.6.1, with our DFT code for the band gap and the permittivities, and pydefect 0.10.1 for the correction"}, "notes": ["Charges from +2 to −2 were calculated, in a supercell of 54 atoms whose images lie 10.7 Å apart. There, at one mean-value k-point, away from Γ, VASP relaxed 16 defect structures with PBEsol, and then, with r²SCAN, the best at each charge that the defect held. A relaxation stops, often at its first step in the second functional, once it is predicted to gain under 4 meV more in the first or 8 meV in the second, and that gain is counted. One that runs out of steps may have up to 50 meV left. The size correction (after Kumagai and Oba) uses a static permittivity of 16.2 to 16.4 by axis.", "An electron that might trap itself beside it wasn't sought.", "The remaining notes are on the crystal's structure and ground state.", "The gap in r²SCAN is typically 20 to 30% too narrow, by our tests."], "caution": "Some of these results are doubtful; see the notes after them.", "structure": {"cell": {"a": 3.561, "c": 8.746}, "sites": [["Sr", "2d", "1/3", "2/3", 0.327], ["Ca", "1a", 0, 0, 0], ["O", "1b", 0, 0, 0.5], ["O", "2d", "1/3", "2/3", 0.8459]], "relaxed_in": "r²SCAN", "starting_structure": "a calculated one from the Open Quantum Materials Database"}, "values": {"stable_charges": null, "transition_levels": null}, "ground_state": {"method": "r²SCAN", "program": "our DFT code", "energy_above_hull_meV_per_atom": 25, "magnetic_order": "none"}, "notes_on_the_results": {"notes": ["VASP then ran HSE06 on two of the defect's structures and on the perfect cell, with the atoms held. Those are the states that were stable in r²SCAN or might become so, and the hybrid hasn't tested any other charge. The valence-band top is the perfect cell's highest level, moved by r²SCAN's step from its k-point to the true top, and the gap of 4.9 eV is HSE06's by our DFT code.", "Its levels in HSE06 aren't settled, since the study in r²SCAN, with self-interaction taken out, traps a hole on it, and the hybrid binds it less than that study does, and by under 0.6 eV if at all, on a structure from that study.", "Counting from the valence-band top, the study from r²SCAN's energies, in the same gap, has (+1/0) at 0.39 eV. That study's energy at a charge of +1 isn't plain r²SCAN's, whose self-interaction tends to spread a carrier. The trapped hole's energy is taken from its orbital, as calculated in the same structure without that carrier. Not all of that study's levels are settled.", "These further numbers aren't settled. By HSE06's own states, at +1 and 0, (+1/0) lies 0.10 eV inside the valence band, and the charge is 0 throughout the gap."], "on_the_method": {"known_error": "This sort of defect wasn't checked systematically, but donors' levels deeper than 0.1 eV were 0.3 eV from measured ones on average, and anion vacancies' 0.5 eV."}}, "run_times": {"this_property": ["Our DFT code, r²SCAN single point (6 atoms, 144 k-points): 5 s on 4 vCPUs (AMD EPYC).", "Our DFT code, HSE06 single point with band energies (6 atoms, 81 k-points, bands at 1 k-point): 13 s on 16 vCPUs (AMD EPYC).", "Our DFT code, r²SCAN single point with band energies (6 atoms, 243 k-points, bands at 4 k-points): 5 s on 4 vCPUs (AMD EPYC).", "Our DFT code, r²SCAN DFPT Γ-point phonons, permittivity and Born charges with their ground state (6 atoms, 144 k-points, further k-points of its own for the field's response): 26 s on 4 vCPUs (AMD EPYC).", "pydefect, finite-size charge corrections, 16 runs: 2 to 3 s each on 4 vCPUs, summing to 33 s.", "Its runs, timed or not, include those on the perfect crystal, and the semilocal search for the defect's structures."]}}